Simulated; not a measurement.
{"film": "amorphous In–Ga oxide (In:Ga = 1:1)", "defect": "one added F", "series": "Added F atoms in amorphous In–Ga oxide (In:Ga = 1:1), from site to site", "method": "Plane-wave PAW DFT in our DFT code, at the one k-point (¼, ¼, ¼) and at the film's own fixed lattice. r²SCAN found the structures, with the middle of a smooth cutoff at 330 eV in the searches and then at 540 eV. HSE06, DD-PBE0 and HISS are single points at those structures, at 510 eV. DD-PBE0 has 1/ε∞ = 0.275 of exact exchange, by the film's calculated ε∞, and HISS is a double range-separated hybrid. An even number of electrons was relaxed without spin, and then tested for a lower magnetic state in r²SCAN, but not in the hybrids. \"HSE06, relaxed\" is no single point, but has each structure converged again in HSE06. At each charge DFT relaxed starting structures about the site. Where a first round of those gave a form of the wanted sort, with an even number of electrons, a learned potential proposed more. The lowest form of that sort was taken, which needn't be the lowest in the cell. Where hops were searched, it then settled, step by step, into any lower minimum that it reaches with its charge kept, either over less than 0.2 eV or, if that minimum is no hop away, by a way no higher than its lowest hop. The film wasn't annealed about it. Only the ion F⁻ was searched, between the film's atoms or in the place of an O that it pushes out. The first starts lay within about 3.5 Å of the chosen O, and were followed wherever they relaxed to. A formation energy has the Fermi level at the same method's conduction edge, counts F from ½F₂ at rest, and has Kumagai and Oba's correction for a charge's images. The edges are from a 2×2×2 mesh through Γ. Electrons that spread over more than a quarter of the atoms are the band's, and give no value. Atoms' charges and spins, lengths and harmonic wavenumbers are r²SCAN's, the last with all but the defect's own atoms held. A free energy adds the ideal gases, those atoms' modes and an O₂'s spin states, less the chosen O's three modes for each O of the film that those atoms include or replace, and no other change in the film's vibrations or edges. To see whether the glass itself had relaxed, each of r²SCAN's forms was undone and relaxed, which can miss a gain. A form one hop away wasn't, and may include one. It's the end of a hop that was recorded, and others may end lower. In, Ga and Zn count as bonded to O, F or N within 2.65, 2.35 and 2.5 Å, and to Cl within 0.35 more. Two anions are bonded within 2.1 Å, or 2.3 with Cl. A metal's count of O leaves out an added O₂. Its bond to O is broken or made if it passes that length by 0.15 Å on both sides. Coordinates are in Å from the middle of the defect's anions, or from the O that has most of a lone hole, as are a form's distances to the chosen site and to other forms. The film's change leaves out any atom that is added or taken out, with its bonds.", "film's_making": "The film is modelled by 8 cubic, periodic and stoichiometric cells of 180 atoms, with no surface and no hydrogen of their own. A learned potential cooled each from a melt, at 10 K/ps from 1,900 to 700 K, at no pressure. r²SCAN relaxed the cells to zero pressure, though a cube keeps a shear stress of about 1 GPa, and aged them: it put a vacancy (neutral, and +2) or a proton at each O, or a hydride beside each metal atom, relaxed, undid that and relaxed again, and kept any form that was over 0.04 eV lower with no O–O or metal–metal bond. A wider search can still find lower ones. A sputtered or ALD film isn't made so, and its structure may differ.", "known_errors": "At 30 sites of ten such defects in three compositions, r²SCAN's search was repeated with up to twice the starts and other random shakes. Of their 55 forms, 51 kept their energy within 0.05 eV. The other four differed by 0.3 to 0.5 eV (20 to 35% of r²SCAN's mean gap), two each way, so a search can miss a lower form. In cells four times as large, relaxed again in r²SCAN at the lower cutoff and with no new search, 55 formation energies moved by 0.13 eV, and 39 levels by 0.12 (root mean squares; both about 9% of that gap). Those of charged added O, of two holes and of two trapped electrons moved by up to 0.5. At the same structures, 16 r²SCAN levels differed in VASP by 0.04 eV, and 47 formation energies by 0.08 (root mean squares; 3 and 6% of that gap).", "lab_check": "No energy or level of this defect in an amorphous film was compared with a measurement, so those and their trends with composition are unchecked. In crystals, the enthalpies of making ZnF₂ and GaF₃ from their metals' oxides and F₂, with O₂ given off, were compared with measured ones, at 298 K and with r²SCAN's harmonic modes. HSE06's were 2.5% off (0.05 eV for each F; a root mean square), within our bar of 0.2 eV, r²SCAN's and DD-PBE0's 3%, and HISS's 6%. HSE06's gap of amorphous InGaZnO₄ is 21% under measured ones, and DD-PBE0's and HISS's are 8 to 9% over.", "cell": {"atoms": "In36 Ga36 O108", "side_Å": 13.31, "film's_density_g/cm³": 6.02}, "site": "cell 4, site 163, an O that was chosen at random, apart from its cell's others", "cell's_gap_eV": {"r²SCAN": 1.42, "HSE06": 2.5, "DD-PBE0": 3.45, "HISS": 3.5, "HSE06, relaxed": 2.54}, "calculated_static_permittivity_in_the_correction": 12.9, "charges": [{"charge": "−1", "starting_structures": "54", "it_is": "a fluoride ion", "its_anions": [{"atom": "F", "its_metals_(and_how_many_O_each_has)": "In at 2.21 Å (5 O), In at 2.32 Å (6 O), In at 2.39 Å (5 O)", "Bader_charge_e": -0.81}], "from_the_chosen_site_Å": 3.64, "film's_change": {"furthest_move": "O by 1.56 Å", "move_over_0.5_Å": "2 O", "bonds_broken": "1 In–O", "bonds_made": "2 In–O and 1 Ga–O"}, "atoms_within_3.5_Å_xyz": "F 0.00 0.00 0.00; In -0.67 -2.10 -0.05; In -0.21 1.57 -1.70; In 1.29 -0.07 2.00; O -0.08 -1.86 1.95; O 0.10 2.74 0.05; O 0.82 -0.16 -2.61; O -2.43 0.87 -1.28; O -0.45 0.78 2.78; O 1.36 -2.56 -0.71; O 2.84 -0.69 0.74; O -2.69 -1.59 0.56; O -1.51 -1.88 -2.15; In -1.96 -0.69 2.51; Ga 1.79 -1.76 -2.31; In -0.97 2.65 2.05", "its_own_atoms'_wavenumbers_cm⁻¹": [342, 258, 189], "formation_energy_eV": {"r²SCAN": -3.12, "HSE06": -3.06, "DD-PBE0": -3.51, "HISS": -3.72, "HSE06, relaxed": -3.09}, "of_which_the_images'_correction_in_r²SCAN_eV": 0.1, "to_add_for_a_free_energy_eV": {"against": "1 bar of F₂", "100 °C": 0.32}}], "note_on_the_runs": "A run of rough relaxations has up to four, with the time of all and the steps of the longest.", "run_times": ["rough r²SCAN relaxations of a search, in our DFT code, 16 runs (180 to 181 atoms): 124 to 2,652 s each on 4 vCPUs (AMD EPYC, Intel Xeon).", "relaxations with a learned potential, and not DFT (181 atoms): 6 s on one shared H100.", "r²SCAN relaxation and single point, in our DFT code (181 atoms): 400 s on 8 vCPUs (AMD EPYC 9755).", "single points in HSE06, DD-PBE0, HISS, with the search for lower states, in our DFT code (181 atoms): 79 s on one H100.", "HSE06 relaxation and single point, in our DFT code (181 atoms): 26 s on one H100.", "r²SCAN force constants by finite differences, in our DFT code, 2 runs (180 to 181 atoms): 368 to 418 s each on 8 vCPUs (AMD EPYC, AMD EPYC 9755).", "the molecule F₂ in each method, with its modes, in our DFT code (2 atoms): 213 s on 8 vCPUs (Intel Xeon).", "rough r²SCAN relaxations of a search, in our DFT code (180 atoms): 12 s on one H200.", "r²SCAN relaxation and single point, in our DFT code (180 atoms): 20 s on one H200.", "single points in HSE06, DD-PBE0, HISS, with the search for lower states, in our DFT code (180 atoms): 39 s on one H200.", "HSE06 relaxation and single point, in our DFT code (180 atoms): 21 s on one H200.", "single points in r²SCAN, HSE06, DD-PBE0, HISS, with the search for lower states, in our DFT code (180 atoms): 140 s on one H200.", "single points in HSE06, with the search for lower states, in our DFT code (180 atoms): 45 s on one H200."]}